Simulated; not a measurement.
{"formula": "MgTe2", "space_group": "Pa-3", "property": "point defect", "of": {"defect": "F on Te's site"}, "method": {"name": "DD-RSH-CAM supercell at one k-point, with the atoms held where r²SCAN+rVV10 left them after a search in PBEsol, and corrected for its size", "program": "VASP 6.6.1, with our DFT code for the band gap and the permittivities, and pydefect 0.10.1 for the correction", "known_error": "Seventeen donors' levels were 0.19 eV from measured ones on average, but the six deeper than 0.1 eV were 0.4 off and the worst 1.7."}, "notes": ["Charges from +1 to −1 were calculated, in a supercell of 48 atoms whose images lie 12.2 Å apart. There, at one mean-value k-point, away from Γ, VASP relaxed eight defect structures with PBEsol, and then, with r²SCAN+rVV10, the best at each charge that the defect held. A relaxation stops, often at its first step in the second functional, once it is predicted to gain under 4 meV more in the first or 8 meV in the second, and that gain is counted. One that runs out of steps may have up to 50 meV left. The size correction (after Kumagai and Oba) uses a static permittivity of 12.5.", "Only the nearest neighbours are listed, so longer bonds may be left out.", "The remaining notes are on the crystal's structure and ground state.", "The gap in r²SCAN+rVV10 is typically 20 to 30% too narrow, by our tests."], "caution": "Some of these results are doubtful; see the notes after them.", "structure": {"cell": {"a": 7.044}, "sites": [["Mg", "4a", 0, 0, 0], ["Te", "8c", 0.3868, 0.3868, 0.3868]], "relaxed_in": "r²SCAN+rVV10", "starting_structure": "a measured one from the Crystallography Open Database"}, "values": {"host_band_gap_eV": 1.92, "stable_charges": null, "transition_levels": [{"charges": "0/-1", "above_valence_band_eV": null, "below_conduction_band_eV": null}]}, "ground_state": {"method": "r²SCAN+rVV10", "program": "our DFT code", "energy_above_hull_meV_per_atom": 0, "magnetic_order": "none"}, "notes_on_the_results": {"notes": ["VASP then ran DD-RSH-CAM on two of the defect's structures and on the perfect cell, with the atoms held. Those are the states that were stable in r²SCAN or might become so, and the hybrid hasn't tested any other charge. The valence-band top is the perfect cell's highest level, moved by r²SCAN's step from its k-point to the true top, and the gap of 1.9 eV is DD-RSH-CAM's by our DFT code. These values leave out spin–orbit coupling, which narrows the ground state's gap by 0.07 eV. DD-RSH-CAM's share of exact exchange falls from 100% at short range to 11% at long range, which is the inverse of the crystal's electronic permittivity, and is half way between at 0.4 Å.", "As the Fermi level rises through the gap, the defect's charge seems to go from 0 to −1. (0/−1) isn't settled, and came out shallow: no deeper state of its hole was found, and a hydrogen-like model with a calculated band mass of 0.56 free-electron masses binds it by roughly 0.049 eV. No positive state was found to be stable in the gap.", "Counting from the valence-band top, the study from r²SCAN+rVV10's energies, in HSE06's gap of 1.8 eV, has (0/−1) shallow, about 0.049 eV from the valence-band top by a hydrogen-like model. Not all of that study's levels are settled.", "At a charge of −1, it has 2 Mg at 1.93 Å, where Te had 1 Te at 2.76 Å and 3 Mg at 2.95 Å (of which 1 Mg is now 3.89 Å away and 1 Te is now 3.26 Å away), and lies 1.0 Å off the site, and 2 Mg atoms have moved 0.6 to 0.7 Å towards the defect's site.", "In DD-RSH-CAM some of the charge is in a band at a charge of 0, so that state is left out.", "These further numbers aren't settled. A state at a charge of 0 isn't counted, since some of the charge is in a band. If it is counted, then by DD-RSH-CAM's own states, at 0 and −1, (0/−1) lies 0.31 eV above the valence-band top. The energy of so spread a hole depends on the cell. At its one k-point, the perfect crystal's highest filled level lies 0.00 eV below the valence-band top, and the hole gains up to 0.19 eV by exchange with itself.", "The study in r²SCAN has this doubt. By a count of its electrons it could be a donor, but no run at a positive charge gave a state that is counted. r²SCAN's valence band lies above HSE06's, and may cover a donor level. So any level near that band may be wrong, and a positive charge may be stable."]}, "run_times": {"this_property": ["Our DFT code, r²SCAN DFPT permittivity and Born charges with their ground state (12 atoms, 5×5×5 k-mesh, further k-points of its own for the field's response): 15 s on 16 vCPUs (AMD EPYC).", "Our DFT code, RPA@r²SCAN dielectric matrix at one q-point with its ground state (12 atoms, 4 k-points, 1,458 empty bands, 150 eV screening cutoff): 32 s on 16 vCPUs (AMD EPYC).", "Our DFT code, DD-RSH-CAM single point (12 atoms, 54 k-points): 49 s on 16 vCPUs (AMD EPYC).", "Our DFT code, DD-RSH-CAM's screened stand-in single point with band energies (12 atoms, 54 k-points, bands at 1 k-point): 75 s on 16 vCPUs (AMD EPYC).", "Our DFT code, r²SCAN single point, 2 runs (12 atoms): 5 s (32 k-points) and 13 s (108 k-points) on 4 vCPUs.", "Our DFT code, r²SCAN single point with band energies, 3 runs (12 atoms): from 7 s (32 k-points, bands at 9 k-points) to 11 s (32 k-points, bands at 33 k-points) on 4 vCPUs, summing to 26 s.", "Our DFT code, HSE06 single point with band energies (12 atoms, 54 k-points, bands at 1 k-point): 61 s on 16 vCPUs (AMD EPYC).", "Our DFT code, r²SCAN DFPT Γ-point phonons, permittivity and Born charges with their ground state (12 atoms, 5×5×5 k-mesh, further k-points of its own for the field's response): 54 s on 16 vCPUs (AMD EPYC).", "pydefect, finite-size charge corrections, 8 runs: 2 to 3 s each on 4 vCPUs (AMD EPYC), summing to 23 s.", "Its runs, timed or not, include those on the perfect crystal, and the semilocal search for the defect's structures."]}}